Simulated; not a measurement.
{"series": "A free film of polar orthorhombic (Pca2₁) Hf0.5Zr0.5O2 with (011) faces, in a 1×2 cell, at its crystal's own lattice, with 1 × (O²⁻ added on the polarisation's positive face and O²⁻ taken off on its negative one) in the cell", "what_changes": "the thickness", "about": "These values are gathered from the members' own records, and the series may have further members that aren't given here. A pair of members is compared in the methods that have both. The methods disagree on it if two put it in opposite orders, each by more than any stated margin, and it's otherwise too close to tell if one is within that margin. Signs are counted likewise. A percentage is null where the mean size is within the margin. Agreement between methods doesn't show that they're right.", "quantities": [{"quantity": "the mean surface energy of its two faces, in J/m²", "methods_and_checks": ["Single points, in VASP unless another code is named, on r²SCAN+rVV10 structures that the learned potential PET-MAD searched, at 0 K with static nuclei. One-shot HSE06 is HSE06's energy and levels on r²SCAN+rVV10's orbitals, without self-consistency. It hasn't been checked against measurements. A search with twice the effort, from another seed, found a lower form, by over 0.02 J/m², in 3 of 34 films with an ending or moved ions that keep their phase. The largest gain was 0.09 J/m², or 8% of their mean surface energy. The records give the forms so found, but a film with no such start may have missed as much."], "members": [{"member": "4 layers", "note": "It has left its phase, as it was cut. The bare film that its change counts from is only metastable, 0.52 J/m² over one that has left the phase, in r²SCAN+rVV10."}, {"member": "6 layers", "note": "The bare film that its change counts from is only metastable, 0.51 J/m² over one that has left the phase, in r²SCAN+rVV10.", "r²SCAN+rVV10": 1.872, "r²SCAN": 1.628, "PBEsol": 1.516, "LDA": 1.743, "one-shot HSE06": 1.507, "HSE06": 1.502}, {"member": "8 layers", "note": "The bare film that its change counts from is only metastable, 0.35 J/m² over one that has left the phase, in r²SCAN+rVV10.", "r²SCAN+rVV10": 1.878, "r²SCAN": 1.637, "PBEsol": 1.526, "LDA": 1.757, "one-shot HSE06": 1.522}, {"member": "12 layers", "note": "The bare film that its change counts from lies on another cut of the crystal, so that change includes rearranging the film from one cut to the other. The bare film that its change counts from is only metastable, 0.46 J/m² over one that has left the phase, in r²SCAN+rVV10.", "r²SCAN+rVV10": 1.887, "r²SCAN": 1.643, "PBEsol": 1.534, "LDA": 1.769, "one-shot HSE06": 1.53}], "agreement": {"margin": 0.02, "all methods": {"on_each_member's_sign": {"agree": 3, "disagree": 0}, "on_each_pair's_order": {"agree": 0, "disagree": 0, "too_close_to_tell": 3}}, "r²SCAN against r²SCAN+rVV10": {"on_each_member's_sign": {"agree": 3, "disagree": 0}, "on_each_pair's_order": {"agree": 0, "disagree": 0, "too_close_to_tell": 3}, "mean_difference": -0.243, "mean_absolute_difference_as_percent_of_the_mean_size": 12.9, "mean_absolute_difference_in_changes_between_members_as_percent_of_their_mean_size": null}, "PBEsol against r²SCAN+rVV10": {"on_each_member's_sign": {"agree": 3, "disagree": 0}, "on_each_pair's_order": {"agree": 0, "disagree": 0, "too_close_to_tell": 3}, "mean_difference": -0.354, "mean_absolute_difference_as_percent_of_the_mean_size": 18.8, "mean_absolute_difference_in_changes_between_members_as_percent_of_their_mean_size": null}, "LDA against r²SCAN+rVV10": {"on_each_member's_sign": {"agree": 3, "disagree": 0}, "on_each_pair's_order": {"agree": 0, "disagree": 0, "too_close_to_tell": 3}, "mean_difference": -0.123, "mean_absolute_difference_as_percent_of_the_mean_size": 6.5, "mean_absolute_difference_in_changes_between_members_as_percent_of_their_mean_size": null}, "one-shot HSE06 against r²SCAN+rVV10": {"on_each_member's_sign": {"agree": 3, "disagree": 0}, "on_each_pair's_order": {"agree": 0, "disagree": 0, "too_close_to_tell": 3}, "mean_difference": -0.359, "mean_absolute_difference_as_percent_of_the_mean_size": 19.1, "mean_absolute_difference_in_changes_between_members_as_percent_of_their_mean_size": null}}}, {"quantity": "the film's energy over the compound's usual crystal, in meV per cation", "methods_and_checks": ["Single points, in VASP unless another code is named, on r²SCAN+rVV10 structures that the learned potential PET-MAD searched, at 0 K with static nuclei. One-shot HSE06 is HSE06's energy and levels on r²SCAN+rVV10's orbitals, without self-consistency. It hasn't been checked against measurements. A search with twice the effort, from another seed, found a lower form, by over 0.02 J/m², in 3 of 34 films with an ending or moved ions that keep their phase. The largest gain was 0.09 J/m², or 8% of their mean surface energy. The records give the forms so found, but a film with no such start may have missed as much."], "members": [{"member": "4 layers", "note": "It has left its phase, as it was cut. The bare film that its change counts from is only metastable, 0.52 J/m² over one that has left the phase, in r²SCAN+rVV10.", "r²SCAN+rVV10": 1052.8, "r²SCAN": 925.4, "PBEsol": 856.3, "LDA": 972.6, "one-shot HSE06": 855.8, "HSE06": 853.2}, {"member": "6 layers", "note": "The bare film that its change counts from is only metastable, 0.51 J/m² over one that has left the phase, in r²SCAN+rVV10.", "r²SCAN+rVV10": 768.4, "r²SCAN": 689.3, "PBEsol": 646.4, "LDA": 722.9, "one-shot HSE06": 653.8, "HSE06": 652.0}, {"member": "8 layers", "note": "The bare film that its change counts from is only metastable, 0.35 J/m² over one that has left the phase, in r²SCAN+rVV10.", "r²SCAN+rVV10": 587.8, "r²SCAN": 533.2, "PBEsol": 501.5, "LDA": 557.2, "one-shot HSE06": 511.2}, {"member": "12 layers", "note": "The bare film that its change counts from lies on another cut of the crystal, so that change includes rearranging the film from one cut to the other. The bare film that its change counts from is only metastable, 0.46 J/m² over one that has left the phase, in r²SCAN+rVV10.", "r²SCAN+rVV10": 406.5, "r²SCAN": 375.0, "PBEsol": 354.3, "LDA": 388.2, "one-shot HSE06": 364.3}], "agreement": {"margin": 3.0, "all methods": {"on_each_member's_sign": {"agree": 4, "disagree": 0}, "on_each_pair's_order": {"agree": 6, "disagree": 0}}, "r²SCAN against r²SCAN+rVV10": {"on_each_member's_sign": {"agree": 4, "disagree": 0}, "on_each_pair's_order": {"agree": 6, "disagree": 0}, "mean_difference": -73.1, "mean_absolute_difference_as_percent_of_the_mean_size": 10.4, "mean_absolute_difference_in_changes_between_members_as_percent_of_their_mean_size": 14.7}, "PBEsol against r²SCAN+rVV10": {"on_each_member's_sign": {"agree": 4, "disagree": 0}, "on_each_pair's_order": {"agree": 6, "disagree": 0}, "mean_difference": -114.0, "mean_absolute_difference_as_percent_of_the_mean_size": 16.2, "mean_absolute_difference_in_changes_between_members_as_percent_of_their_mean_size": 22.1}, "LDA against r²SCAN+rVV10": {"on_each_member's_sign": {"agree": 4, "disagree": 0}, "on_each_pair's_order": {"agree": 6, "disagree": 0}, "mean_difference": -43.6, "mean_absolute_difference_as_percent_of_the_mean_size": 6.2, "mean_absolute_difference_in_changes_between_members_as_percent_of_their_mean_size": 9.5}, "one-shot HSE06 against r²SCAN+rVV10": {"on_each_member's_sign": {"agree": 4, "disagree": 0}, "on_each_pair's_order": {"agree": 6, "disagree": 0}, "mean_difference": -108.0, "mean_absolute_difference_as_percent_of_the_mean_size": 15.3, "mean_absolute_difference_in_changes_between_members_as_percent_of_their_mean_size": 23.7}, "HSE06 against r²SCAN+rVV10": {"on_each_member's_sign": {"agree": 2, "disagree": 0}, "on_each_pair's_order": {"agree": 1, "disagree": 0}, "mean_difference": -158.0, "mean_absolute_difference_as_percent_of_the_mean_size": 17.4, "mean_absolute_difference_in_changes_between_members_as_percent_of_their_mean_size": 29.3}}}, {"quantity": "the film's gap, in eV", "methods_and_checks": ["Single points, in VASP unless another code is named, on r²SCAN+rVV10 structures that the learned potential PET-MAD searched, at 0 K with static nuclei. One-shot HSE06 is HSE06's energy and levels on r²SCAN+rVV10's orbitals, without self-consistency. The crystals' ionisation energies in HSE06, one-shot or self-consistent, against 9 from photoemission on oxides and GaN: 7% off on average (our mark is 10%), and 3 are too large in size; the changes between them are 71% off (mark 50%), and 24 of 27 go the right way. This missed our marks. A search with twice the effort, from another seed, found a lower form, by over 0.02 J/m², in 3 of 34 films with an ending or moved ions that keep their phase. The largest gain was 0.09 J/m², or 8% of their mean surface energy. The records give the forms so found, but a film with no such start may have missed as much. One-shot gaps are wider than self-consistent ones by 10% in TiO2, 32% in CeO2, and within 5% of them in our other compounds that had both."], "members": [{"member": "4 layers", "note": "It has left its phase, as it was cut. The bare film that its change counts from is only metastable, 0.52 J/m² over one that has left the phase, in r²SCAN+rVV10.", "r²SCAN+rVV10": 3.85, "one-shot HSE06": 5.04, "HSE06": 4.89}, {"member": "6 layers", "note": "The bare film that its change counts from is only metastable, 0.51 J/m² over one that has left the phase, in r²SCAN+rVV10.", "r²SCAN+rVV10": 3.96, "one-shot HSE06": 5.09, "HSE06": 4.93}, {"member": "8 layers", "note": "The bare film that its change counts from is only metastable, 0.35 J/m² over one that has left the phase, in r²SCAN+rVV10.", "r²SCAN+rVV10": 3.32, "one-shot HSE06": 4.49}, {"member": "12 layers", "note": "The bare film that its change counts from lies on another cut of the crystal, so that change includes rearranging the film from one cut to the other. The bare film that its change counts from is only metastable, 0.46 J/m² over one that has left the phase, in r²SCAN+rVV10.", "r²SCAN+rVV10": 3.48, "one-shot HSE06": 4.65}], "agreement": {"margin": 0.05, "all methods": {"on_each_member's_sign": {"agree": 4, "disagree": 0}, "on_each_pair's_order": {"agree": 5, "disagree": 0, "too_close_to_tell": 1}}, "one-shot HSE06 against r²SCAN+rVV10": {"on_each_member's_sign": {"agree": 4, "disagree": 0}, "on_each_pair's_order": {"agree": 5, "disagree": 0, "too_close_to_tell": 1}, "mean_difference": 1.17, "mean_absolute_difference_as_percent_of_the_mean_size": 31.9, "mean_absolute_difference_in_changes_between_members_as_percent_of_their_mean_size": 7.9}, "HSE06 against r²SCAN+rVV10": {"on_each_member's_sign": {"agree": 2, "disagree": 0}, "on_each_pair's_order": {"agree": 0, "disagree": 0, "too_close_to_tell": 1}, "mean_difference": 1.0, "mean_absolute_difference_as_percent_of_the_mean_size": 25.7, "mean_absolute_difference_in_changes_between_members_as_percent_of_their_mean_size": 63.6}}}, {"quantity": "the crystal's ionisation energy through the film's faces, as their mean, in eV", "methods_and_checks": ["Single points, in VASP unless another code is named, on r²SCAN+rVV10 structures that the learned potential PET-MAD searched, at 0 K with static nuclei. One-shot HSE06 is HSE06's energy and levels on r²SCAN+rVV10's orbitals, without self-consistency. The crystals' ionisation energies in HSE06, one-shot or self-consistent, against 9 from photoemission on oxides and GaN: 7% off on average (our mark is 10%), and 3 are too large in size; the changes between them are 71% off (mark 50%), and 24 of 27 go the right way. This missed our marks. A search with twice the effort, from another seed, found a lower form, by over 0.02 J/m², in 3 of 34 films with an ending or moved ions that keep their phase. The largest gain was 0.09 J/m², or 8% of their mean surface energy. The records give the forms so found, but a film with no such start may have missed as much. One-shot gaps are wider than self-consistent ones by 10% in TiO2, 32% in CeO2, and within 5% of them in our other compounds that had both."], "members": [{"member": "4 layers", "note": "It has left its phase, as it was cut. The bare film that its change counts from is only metastable, 0.52 J/m² over one that has left the phase, in r²SCAN+rVV10."}, {"member": "6 layers", "note": "The bare film that its change counts from is only metastable, 0.51 J/m² over one that has left the phase, in r²SCAN+rVV10.", "r²SCAN+rVV10": 6.28, "one-shot HSE06": 7.03, "HSE06": 6.95}, {"member": "8 layers", "note": "The bare film that its change counts from is only metastable, 0.35 J/m² over one that has left the phase, in r²SCAN+rVV10.", "r²SCAN+rVV10": 6.45, "one-shot HSE06": 7.2}, {"member": "12 layers", "note": "The bare film that its change counts from lies on another cut of the crystal, so that change includes rearranging the film from one cut to the other. The bare film that its change counts from is only metastable, 0.46 J/m² over one that has left the phase, in r²SCAN+rVV10.", "r²SCAN+rVV10": 6.37, "one-shot HSE06": 7.12}], "agreement": {"margin": 0.05, "all methods": {"on_each_member's_sign": {"agree": 3, "disagree": 0}, "on_each_pair's_order": {"agree": 3, "disagree": 0}}, "one-shot HSE06 against r²SCAN+rVV10": {"on_each_member's_sign": {"agree": 3, "disagree": 0}, "on_each_pair's_order": {"agree": 3, "disagree": 0}, "mean_difference": 0.75, "mean_absolute_difference_as_percent_of_the_mean_size": 11.8, "mean_absolute_difference_in_changes_between_members_as_percent_of_their_mean_size": 0.0}}}, {"quantity": "the energy of the change from the bare film, in eV for each pair of charges", "methods_and_checks": ["Single points, in VASP unless another code is named, on r²SCAN+rVV10 structures that the learned potential PET-MAD searched, at 0 K with static nuclei. One-shot HSE06 is HSE06's energy and levels on r²SCAN+rVV10's orbitals, without self-consistency. It hasn't been checked against measurements. A search with twice the effort, from another seed, found a lower form, by over 0.02 J/m², in 3 of 34 films with an ending or moved ions that keep their phase. The largest gain was 0.09 J/m², or 8% of their mean surface energy. The records give the forms so found, but a film with no such start may have missed as much."], "members": [{"member": "4 layers", "note": "It has left its phase, as it was cut. The bare film that its change counts from is only metastable, 0.52 J/m² over one that has left the phase, in r²SCAN+rVV10.", "r²SCAN+rVV10": -2.711, "r²SCAN": -2.708, "PBEsol": -2.807, "LDA": -3.098, "one-shot HSE06": -2.764, "HSE06": -2.787}, {"member": "6 layers", "note": "The bare film that its change counts from is only metastable, 0.51 J/m² over one that has left the phase, in r²SCAN+rVV10.", "r²SCAN+rVV10": -2.248, "r²SCAN": -2.166, "PBEsol": -2.195, "LDA": -2.417, "one-shot HSE06": -2.082, "HSE06": -2.081}, {"member": "8 layers", "note": "The bare film that its change counts from is only metastable, 0.35 J/m² over one that has left the phase, in r²SCAN+rVV10.", "r²SCAN+rVV10": -1.468, "r²SCAN": -1.318, "PBEsol": -1.179, "LDA": -1.129, "one-shot HSE06": -1.061}, {"member": "12 layers", "note": "The bare film that its change counts from lies on another cut of the crystal, so that change includes rearranging the film from one cut to the other. The bare film that its change counts from is only metastable, 0.46 J/m² over one that has left the phase, in r²SCAN+rVV10.", "r²SCAN+rVV10": -3.611, "r²SCAN": -3.395, "PBEsol": -3.367, "LDA": -3.495, "one-shot HSE06": -3.017}], "agreement": {"margin": 0.03, "all methods": {"on_each_member's_sign": {"agree": 4, "disagree": 0}, "on_each_pair's_order": {"agree": 6, "disagree": 0}}, "r²SCAN against r²SCAN+rVV10": {"on_each_member's_sign": {"agree": 4, "disagree": 0}, "on_each_pair's_order": {"agree": 6, "disagree": 0}, "mean_difference": 0.113, "mean_absolute_difference_as_percent_of_the_mean_size": 4.5, "mean_absolute_difference_in_changes_between_members_as_percent_of_their_mean_size": 10.3}, "PBEsol against r²SCAN+rVV10": {"on_each_member's_sign": {"agree": 4, "disagree": 0}, "on_each_pair's_order": {"agree": 6, "disagree": 0}, "mean_difference": 0.123, "mean_absolute_difference_as_percent_of_the_mean_size": 6.8, "mean_absolute_difference_in_changes_between_members_as_percent_of_their_mean_size": 19.5}, "LDA against r²SCAN+rVV10": {"on_each_member's_sign": {"agree": 4, "disagree": 0}, "on_each_pair's_order": {"agree": 6, "disagree": 0}, "mean_difference": -0.0252, "mean_absolute_difference_as_percent_of_the_mean_size": 10.1, "mean_absolute_difference_in_changes_between_members_as_percent_of_their_mean_size": 35.7}, "one-shot HSE06 against r²SCAN+rVV10": {"on_each_member's_sign": {"agree": 4, "disagree": 0}, "on_each_pair's_order": {"agree": 6, "disagree": 0}, "mean_difference": 0.279, "mean_absolute_difference_as_percent_of_the_mean_size": 12.2, "mean_absolute_difference_in_changes_between_members_as_percent_of_their_mean_size": 31.7}, "HSE06 against r²SCAN+rVV10": {"on_each_member's_sign": {"agree": 2, "disagree": 0}, "on_each_pair's_order": {"agree": 1, "disagree": 0}, "mean_difference": 0.0455, "mean_absolute_difference_as_percent_of_the_mean_size": 4.9, "mean_absolute_difference_in_changes_between_members_as_percent_of_their_mean_size": 52.5}}}, {"quantity": "the mean surface stress, in N/m", "methods_and_checks": ["Single points, in VASP unless another code is named, on r²SCAN+rVV10 structures that the learned potential PET-MAD searched, at 0 K with static nuclei. One-shot HSE06 is HSE06's energy and levels on r²SCAN+rVV10's orbitals, without self-consistency. It hasn't been checked against measurements. A search with twice the effort, from another seed, found a lower form, by over 0.02 J/m², in 3 of 34 films with an ending or moved ions that keep their phase. The largest gain was 0.09 J/m², or 8% of their mean surface energy. The records give the forms so found, but a film with no such start may have missed as much."], "members": [{"member": "4 layers", "note": "It has left its phase, as it was cut. The bare film that its change counts from is only metastable, 0.52 J/m² over one that has left the phase, in r²SCAN+rVV10."}, {"member": "6 layers", "note": "The bare film that its change counts from is only metastable, 0.51 J/m² over one that has left the phase, in r²SCAN+rVV10.", "r²SCAN+rVV10": 1.8}, {"member": "8 layers", "note": "The bare film that its change counts from is only metastable, 0.35 J/m² over one that has left the phase, in r²SCAN+rVV10.", "r²SCAN+rVV10": 2.29}, {"member": "12 layers", "note": "The bare film that its change counts from lies on another cut of the crystal, so that change includes rearranging the film from one cut to the other. The bare film that its change counts from is only metastable, 0.46 J/m² over one that has left the phase, in r²SCAN+rVV10.", "r²SCAN+rVV10": 2.47}]}, {"quantity": "the vacuum's level beside the polarisation's negative face, over that beside its positive one, in eV", "methods_and_checks": ["Single points, in VASP unless another code is named, on r²SCAN+rVV10 structures that the learned potential PET-MAD searched, at 0 K with static nuclei. One-shot HSE06 is HSE06's energy and levels on r²SCAN+rVV10's orbitals, without self-consistency. It hasn't been checked against measurements. A search with twice the effort, from another seed, found a lower form, by over 0.02 J/m², in 3 of 34 films with an ending or moved ions that keep their phase. The largest gain was 0.09 J/m², or 8% of their mean surface energy. The records give the forms so found, but a film with no such start may have missed as much."], "members": [{"member": "4 layers", "note": "It has left its phase, as it was cut. The bare film that its change counts from is only metastable, 0.52 J/m² over one that has left the phase, in r²SCAN+rVV10.", "r²SCAN+rVV10": -0.74, "r²SCAN": -0.74, "PBEsol": -0.68, "LDA": -0.67}, {"member": "6 layers", "note": "The bare film that its change counts from is only metastable, 0.51 J/m² over one that has left the phase, in r²SCAN+rVV10.", "r²SCAN+rVV10": -0.28, "r²SCAN": -0.28, "PBEsol": -0.26, "LDA": -0.26}, {"member": "8 layers", "note": "The bare film that its change counts from is only metastable, 0.35 J/m² over one that has left the phase, in r²SCAN+rVV10.", "r²SCAN+rVV10": 0.18, "r²SCAN": 0.18, "PBEsol": 0.16, "LDA": 0.16}, {"member": "12 layers", "note": "The bare film that its change counts from lies on another cut of the crystal, so that change includes rearranging the film from one cut to the other. The bare film that its change counts from is only metastable, 0.46 J/m² over one that has left the phase, in r²SCAN+rVV10.", "r²SCAN+rVV10": 0.01, "r²SCAN": 0.01, "PBEsol": 0.02, "LDA": 0.03}], "agreement": {"margin": 0.05, "all methods": {"on_each_member's_sign": {"agree": 3, "disagree": 0, "too_close_to_tell": 1}, "on_each_pair's_order": {"agree": 6, "disagree": 0}}, "r²SCAN against r²SCAN+rVV10": {"on_each_member's_sign": {"agree": 3, "disagree": 0, "too_close_to_tell": 1}, "on_each_pair's_order": {"agree": 6, "disagree": 0}, "mean_difference": 0.0, "mean_absolute_difference_as_percent_of_the_mean_size": 0.0, "mean_absolute_difference_in_changes_between_members_as_percent_of_their_mean_size": 0.0}, "PBEsol against r²SCAN+rVV10": {"on_each_member's_sign": {"agree": 3, "disagree": 0, "too_close_to_tell": 1}, "on_each_pair's_order": {"agree": 6, "disagree": 0}, "mean_difference": 0.0175, "mean_absolute_difference_as_percent_of_the_mean_size": 9.1, "mean_absolute_difference_in_changes_between_members_as_percent_of_their_mean_size": 8.2}, "LDA against r²SCAN+rVV10": {"on_each_member's_sign": {"agree": 3, "disagree": 0, "too_close_to_tell": 1}, "on_each_pair's_order": {"agree": 6, "disagree": 0}, "mean_difference": 0.0225, "mean_absolute_difference_as_percent_of_the_mean_size": 10.7, "mean_absolute_difference_in_changes_between_members_as_percent_of_their_mean_size": 8.9}}}, {"quantity": "the polar shift in the film's middle, as a percentage of the crystal's", "methods_and_checks": ["Single points, in VASP unless another code is named, on r²SCAN+rVV10 structures that the learned potential PET-MAD searched, at 0 K with static nuclei. One-shot HSE06 is HSE06's energy and levels on r²SCAN+rVV10's orbitals, without self-consistency. It hasn't been checked against measurements. A search with twice the effort, from another seed, found a lower form, by over 0.02 J/m², in 3 of 34 films with an ending or moved ions that keep their phase. The largest gain was 0.09 J/m², or 8% of their mean surface energy. The records give the forms so found, but a film with no such start may have missed as much."], "members": [{"member": "4 layers", "note": "It has left its phase, as it was cut. The bare film that its change counts from is only metastable, 0.52 J/m² over one that has left the phase, in r²SCAN+rVV10."}, {"member": "6 layers", "note": "The bare film that its change counts from is only metastable, 0.51 J/m² over one that has left the phase, in r²SCAN+rVV10.", "r²SCAN+rVV10": 94.0}, {"member": "8 layers", "note": "The bare film that its change counts from is only metastable, 0.35 J/m² over one that has left the phase, in r²SCAN+rVV10.", "r²SCAN+rVV10": 110.0}, {"member": "12 layers", "note": "The bare film that its change counts from lies on another cut of the crystal, so that change includes rearranging the film from one cut to the other. The bare film that its change counts from is only metastable, 0.46 J/m² over one that has left the phase, in r²SCAN+rVV10.", "r²SCAN+rVV10": 105.0}]}]}